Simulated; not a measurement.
{"film": "amorphous Ge₂As₃Se₅", "guest": "Mo", "charge": "+1", "method": "Plane-wave PAW DFT in our DFT code, at Γ, in fixed periodic cells with one added atom of the guest. Many starts were proposed by a learned potential, and r²SCAN found every structure here, with a cutoff of 330 eV, coarse grids and a held total spin. Energies are single points at those structures, with a free spin and the program's search for lower electronic states, in r²SCAN, r²SCAN+rVV10 and PBEsol at 570 eV, and in HSE06 and DD-PBE0 at 510 eV. (The cutoffs are smooth, and the program's warnings quote their upper ends, 10% higher.) Another method may prefer another site, spin or path than r²SCAN's. DD-PBE0 is PBE0 with 1/ε∞ of exact exchange, here 0.14. A full shell with a wide gap was tested for a magnetic state only in r²SCAN. There is no spin–orbit coupling, and no thermal or zero-point term. A cell's highest filled and lowest empty Kohn–Sham levels are given where they lie at the guest, shifted for its images, which can put them outside the gap.", "cells": "The film is modelled by 6 periodic cells, with no surface, which were chosen from 10 for a low energy and a wide gap. First a learned NEP potential quenched them from the melt at a median rate of about 0.5 K/ps under 0.3 GPa, and the learned PET-MAD-S 1.6 annealed those. r²SCAN, in an earlier build of our DFT code, then aged each by keeping whichever of over 100 local disturbances lowered it, and r²SCAN+rVV10 relaxed it to zero stress. This record uses 2 of them.", "check_against_measurements": "This film and charge haven't been checked. In the method's main check, which it missed, singly charged ions' barriers in SiO₂ and As₂Se₃ were about a quarter too low. Six looser comparisons were from 56% too low to 31% too high, and four disputed or doubtful measurements were missed by factors of 2 to 9.", "known_errors": "Cells' barriers scatter by a median 21% of their mean. A missed chain leaves a barrier too high, and a missed site too low. Searched twice as hard from another seed, 11 barriers under 2.8 eV moved by a mean of 7% (37% at worst). Higher ones are usually too high: 11 moved by a mean of 12% (39% at worst), mostly downwards. The RPA, at r²SCAN's structures, differed from 113 full shells' barriers by a mean of 4%, and VASP's r²SCAN from 14 barriers by 1%. In cells four times as large, 9 barriers at charge +1 moved by a mean of 1.4%, and 3 other saddles weren't found again. Real films have rarer and deeper traps, and other defects, than a few small cells do.", "film_alone": {"atoms_in_a_cell": {"As": 30, "Ge": 20, "Se": 50}, "density_g_per_cm3": 4.48, "r²SCAN_permittivity_at_Γ_as_a_median_of_three_cells": {"static": 9.21, "optical": 6.99}, "gap_at_Γ_eV": {"r²SCAN": 1.32, "r²SCAN+rVV10": 1.31, "PBEsol": 1.06, "HSE06": 1.78, "DD-PBE0": 1.85}, "flaws_summed_over_these_cells": {"As with 4 bonds": 1, "Ge with 3 bonds": 2, "Ge with 2 bonds": 2, "Se with 3 bonds": 3, "Se with 1 bonds": 2}}, "definitions": "A cell's barrier is the highest top on the lowest chain of hops found that takes the guest from its lowest site to a site at least 10 Å away, and counts from the lowest site. The search, in r²SCAN, pulled the guest from the low sites in many directions, ran elastic bands between some of them, converged the saddles that mattered, and relaxed to both sides of each. The other methods were run only at the first site and r²SCAN's one or two highest tops, so they can miss their own highest. It's that atom's own barrier, with no field and no other defect. The charge is the whole cell's, and the barrier has no correction for its images. The film's strain energy is that of its atoms as they stand, with the guest taken away, over the untouched film. Its lasting change compares the last site with the first, each emptied and relaxed. Two of the film's atoms count as bonded up to 0.33 Å over their covalent radii's sum, unless both are Si, Ge, B or P and they share two or more N, O or C neighbours. A bond is listed as broken or made only if their distance also changes by over 0.5 Å, and a metal's contacts with metals, Si or Ge aren't listed.", "this_charge's_mean_energy_over_the_stablest_at_mid-gap_eV": {"r²SCAN": 0.53, "HSE06": 0.45}, "mean_barrier_eV": {"r²SCAN": 2.01, "r²SCAN+rVV10": 2.0, "PBEsol": 1.67, "HSE06": 2.1, "DD-PBE0": 1.97}, "methods_spread_percent_of_r²SCAN's": 21, "methods_agree_on_the_cells'_order": true, "rates": {"about": "log₁₀ of the rate a second of such a move, from each method's mean barrier, with an assumed prefactor of 10¹³ a second, no field, and the film and the charge unchanged. An error of 0.2 eV is 1.5 powers of ten at 400 °C.", "100 °C": {"r²SCAN": -14.1, "r²SCAN+rVV10": -14.0, "PBEsol": -9.6, "HSE06": -15.4, "DD-PBE0": -13.6, "r²SCAN's_slowest_and_fastest_cells": [-16.7, -11.6]}, "400 °C": {"r²SCAN": -2.0, "r²SCAN+rVV10": -2.0, "PBEsol": 0.5, "HSE06": -2.7, "DD-PBE0": -1.7, "r²SCAN's_slowest_and_fastest_cells": [-3.5, -0.6]}}, "by_cell": {"cell 1": {"search": "5 paths that a learned potential proposed, 119 pulls (37 of them drawing together atoms of the film that had lost a bond) and 8 bands met 142 sites and 20 converged saddles, in 11,824 force calls, of which the last 4,833 gained little or nothing.", "barrier_eV": {"r²SCAN": 1.82, "r²SCAN+rVV10": 1.8, "PBEsol": 1.43, "HSE06": 1.87, "DD-PBE0": 1.75}, "r²SCAN": {"lowest_site": {"film's_bonds_changed": {"broken": {"As–Se": 1}}, "neighbours_Å": "Se 2.52, As 2.57, Se 2.60, Se 2.62, Se 2.65, As 2.97", "guest's_Bader_charge_e": 1.05, "cell's_moment_μB": 3.0, "guest's_Hirshfeld_moment_μB": 2.24, "highest_filled_level": {"over_the_film's_valence_edge_eV": -0.25, "share_on_the_guest": 0.26}, "film's_strain_energy_eV": 2.0, "atoms_within_3.6_Å_of_the_guest_xyz": "Se 1.26 -2.18 0.11; As -2.34 -0.50 -0.95; Se -0.72 2.50 0.04; Se -0.49 -0.40 -2.55; Se -0.42 -0.18 2.61; As 2.63 1.16 -0.77; Ge 0.20 -2.49 2.14; As 1.49 2.87 0.64"}, "highest_top": {"distance_from_the_lowest_site_Å": 5.5, "film's_bonds_changed_since_then": {"broken": {"As–Se": 1, "Ge–Se": 2}, "made": {"As–Se": 2, "Ge–Se": 1}}, "neighbours_Å": "Se 2.49, Se 2.51, Se 2.53, Se 2.61, Se 2.84, As 3.21, Ge 3.33", "guest's_Bader_charge_e": 1.14, "cell's_moment_μB": 3.0, "guest's_Hirshfeld_moment_μB": 2.14, "lowest_empty_level": {"over_the_film's_valence_edge_eV": 0.62, "share_on_the_guest": 0.26}, "film's_strain_energy_eV": 2.51, "atoms_within_3.6_Å_of_the_guest_xyz": "Se -2.14 -0.66 1.09; Se -1.35 1.30 -1.67; Se 1.53 1.94 0.53; Se -0.03 -1.76 -1.93; Se 2.46 -1.23 0.71; As 2.13 0.94 -2.21; As 2.38 -1.47 -1.72; Ge -0.61 1.63 2.84"}, "hops": [{"top_eV": 1.76, "neighbours_at_the_top_Å": "As 2.51, Ge 2.54, Se 2.54, As 2.55, As 2.59", "next_site_eV": 0.38, "neighbours_there_Å": "Se 2.49, Ge 2.56, As 2.62, Se 2.62, Se 2.66, Se 2.69, Ge 3.17", "guest_moves_Å": 4.9, "film's_largest_move_Å": 1.1, "lesser_sites_passed": 4}, {"top_eV": 1.52, "top_is": "the highest point of a pull or a band, as no saddle converged", "neighbours_at_the_top_Å": "Se 2.51, Ge 2.60, Se 2.61, As 2.73, Se 2.78, As 2.85", "next_site_eV": 0.38, "neighbours_there_Å": "Se 2.54, As 2.55, Ge 2.61, Se 2.62, Se 2.66", "guest_moves_Å": 0.4, "film's_largest_move_Å": 0.6}, {"top_eV": 1.6, "neighbours_at_the_top_Å": "As 2.52, As 2.59, Se 2.59, Se 2.60, As 2.62, Se 3.29", "next_site_eV": 0.68, "neighbours_there_Å": "Se 2.50, Se 2.57, As 2.61, As 2.64, As 2.66, Se 2.83", "guest_moves_Å": 3.7, "film's_largest_move_Å": 1.1, "lesser_sites_passed": 3}, {"top_eV": 1.76, "top_is": "the highest point of a pull or a band, as no saddle converged", "neighbours_at_the_top_Å": "Se 2.45, Se 2.54, Se 2.54, Se 2.65, As 2.66, Se 3.02", "next_site_eV": 0.56, "neighbours_there_Å": "Se 2.51, Se 2.53, As 2.61, Se 2.61, Se 2.85, Se 2.93, As 3.10", "guest_moves_Å": 3.9, "film's_largest_move_Å": 1.1, "lesser_sites_passed": 4}, {"top_eV": 1.82, "neighbours_at_the_top_Å": "Se 2.49, Se 2.51, Se 2.53, Se 2.61, Se 2.84, As 3.21, Ge 3.33", "next_site_eV": 0.56, "neighbours_there_Å": "As 2.54, Ge 2.57, Se 2.61, Se 2.70, Se 2.70, As 2.71", "guest_moves_Å": 4.3, "film's_largest_move_Å": 1.1, "lesser_sites_passed": 7}, {"top_eV": 1.61, "neighbours_at_the_top_Å": "Se 2.55, As 2.60, Se 2.61, As 2.71, Se 2.75, Se 3.02", "next_site_eV": 1.28, "neighbours_there_Å": "Se 2.48, Se 2.60, As 2.71, Ge 2.71, Se 2.88, As 3.03", "guest_moves_Å": 1.8, "film's_largest_move_Å": 0.8, "lesser_sites_passed": 2}], "film's_bonds_changed_at_the_end": {"broken": {"Ge–Se": 1}, "made": {"As–Se": 2, "Ge–Se": 1}}, "lasting_change_in_the_film_eV": 0.0}}, "cell 2": {"search": "4 paths that a learned potential proposed, 101 pulls (29 of them drawing together atoms of the film that had lost a bond) and 7 bands met 143 sites and 15 converged saddles, in 9,927 force calls, of which the last 4,403 gained little or nothing.", "barrier_eV": {"r²SCAN": 2.2, "r²SCAN+rVV10": 2.2, "PBEsol": 1.91, "HSE06": 2.32, "DD-PBE0": 2.19}, "r²SCAN": {"lowest_site": {"film's_bonds_changed": {"broken": {"As–As": 1, "As–Se": 1, "Ge–Se": 1}, "made": {"As–Se": 1}}, "neighbours_Å": "Se 2.54, Se 2.55, As 2.58, As 2.61, Se 2.64, Se 2.71, Se 2.72, Ge 3.08", "guest's_Bader_charge_e": 1.13, "cell's_moment_μB": 1.0, "guest's_Hirshfeld_moment_μB": 1.13, "lowest_empty_level": {"over_the_film's_valence_edge_eV": 0.09, "share_on_the_guest": 0.26}, "film's_strain_energy_eV": 2.97, "atoms_within_3.6_Å_of_the_guest_xyz": "Se -0.40 -2.46 -0.52; Se -2.35 0.37 -0.92; As 1.68 -1.93 0.37; As -0.26 2.58 0.29; Se 1.68 1.56 1.32; Se 1.01 0.37 -2.48; Se -1.00 -0.43 2.49; Ge -2.26 1.48 1.48"}, "highest_top": {"distance_from_the_lowest_site_Å": 6.0, "film's_bonds_changed_since_then": {"broken": {"As–As": 2, "As–Se": 2}, "made": {"As–Se": 2, "As–As": 1, "Ge–Se": 1}}, "neighbours_Å": "As 2.41, As 2.45, As 2.52, Se 2.53, As 2.55, Se 2.58", "guest's_Bader_charge_e": 0.9, "cell's_moment_μB": 1.0, "guest's_Hirshfeld_moment_μB": 0.57, "lowest_empty_level": {"over_the_film's_valence_edge_eV": 0.19, "share_on_the_guest": 0.12}, "film's_strain_energy_eV": 4.68, "atoms_within_3.6_Å_of_the_guest_xyz": "As 2.33 -0.40 0.44; As 1.10 1.95 1.00; As -1.63 0.86 1.73; Se 0.08 1.53 -2.02; As -0.71 -1.36 2.04; Se -0.93 -2.17 -1.03"}, "hops": [{"top_eV": 1.34, "top_is": "the highest point of a pull or a band, as no saddle converged", "neighbours_at_the_top_Å": "Se 2.50, Se 2.60, As 2.60, Se 2.63, Se 2.65, As 2.84, As 2.87, Se 2.93, Ge 3.11", "next_site_eV": 0.08, "neighbours_there_Å": "Se 2.51, As 2.53, Se 2.57, Se 2.60, As 2.63, As 2.64, Se 2.76, Ge 2.87", "guest_moves_Å": 2.0, "film's_largest_move_Å": 3.0, "lesser_sites_passed": 5}, {"top_eV": 1.74, "top_is": "the highest point of a pull or a band, as no saddle converged", "neighbours_at_the_top_Å": "Se 2.40, As 2.44, Se 2.44, Se 2.53, As 2.59, As 2.89", "next_site_eV": 0.42, "neighbours_there_Å": "Se 2.44, Se 2.46, Se 2.51, As 2.58, As 2.61, As 2.67, Ge 2.99, Se 3.15", "guest_moves_Å": 0.4, "film's_largest_move_Å": 0.6}, {"top_eV": 1.86, "neighbours_at_the_top_Å": "As 2.52, As 2.54, Se 2.55, As 2.58, Se 2.60, As 2.61, Se 3.12, As 3.20", "next_site_eV": 1.17, "neighbours_there_Å": "Se 2.39, As 2.48, As 2.54, Se 2.55, As 2.55, As 2.88", "guest_moves_Å": 3.4, "film's_largest_move_Å": 1.3, "lesser_sites_passed": 7}, {"top_eV": 1.92, "neighbours_at_the_top_Å": "Se 2.40, As 2.48, As 2.50, As 2.51, Se 2.56, As 2.91", "next_site_eV": 1.06, "neighbours_there_Å": "Se 2.40, As 2.43, As 2.48, As 2.48, Se 2.57, As 2.93", "guest_moves_Å": 0.3, "film's_largest_move_Å": 1.5, "lesser_sites_passed": 1}, {"top_eV": 2.2, "neighbours_at_the_top_Å": "As 2.41, As 2.45, As 2.52, Se 2.53, As 2.55, Se 2.58", "next_site_eV": 0.57, "neighbours_there_Å": "Se 2.27, Se 2.47, Se 2.54, As 2.54, Ge 2.56", "guest_moves_Å": 3.8, "film's_largest_move_Å": 0.9, "lesser_sites_passed": 7}, {"top_eV": 1.32, "neighbours_at_the_top_Å": "Se 2.37, Ge 2.49, Se 2.60, Se 2.64, Se 2.76, As 2.79", "next_site_eV": 0.85, "neighbours_there_Å": "Ge 2.45, Se 2.48, Se 2.55, Se 2.59, Se 2.68, Se 2.69", "guest_moves_Å": 2.2, "film's_largest_move_Å": 1.2, "lesser_sites_passed": 1}], "film's_bonds_changed_at_the_end": {"broken": {"Ge–Se": 2}, "made": {"As–As": 1, "As–Se": 1, "Ge–Se": 1}}, "lasting_change_in_the_film_eV": -0.96}}}, "doubts": ["Some of these results are doubtful; see the notes after them."], "notes_on_the_results": {"doubts": ["At the highest top in cell 1, the state in PBEsol has a moment of about 1 μB, but the structure was found with 3.", "At the lowest site in cell 1, the guest binds to or undoes a flaw of the cell's own (Ge with 2 bonds, Se with 1 bonds), which may hold some of the charge, and may be rarer in a real film.", "At the lowest site in cell 2, the guest binds to or undoes a flaw of the cell's own (Se with 1 bonds, Se with 3 bonds), which may hold some of the charge, and may be rarer in a real film."]}, "run_times": ["further relaxations at one charge, in r²SCAN at the searches' cutoff, in our DFT code, 2 runs (101 atoms): 435 to 446 s each on one H100.", "a stretch of the search for hops, in r²SCAN at the searches' cutoff, in our DFT code, 4 runs (101 atoms): 849 to 1,332 s each on one H100.", "searches for saddles and their ends with a learned potential, and not DFT, 4 runs (101 atoms): 553 to 748 s each on one shared H100.", "saddles from proposed paths, in r²SCAN at the searches' cutoff, in our DFT code, 2 runs (101 atoms): 564 to 611 s each on one H100.", "single points in r²SCAN, with the search for lower states, in our DFT code, 7 runs (100 to 101 atoms): 186 to 2,432 s each on 8 vCPUs (AMD EPYC 9755).", "single points in r²SCAN, then r²SCAN+rVV10, then PBEsol, with the search for lower states, in our DFT code, 5 runs (101 atoms): 543 to 971 s each on 8 vCPUs (AMD EPYC 9755).", "single points in HSE06, then DD-PBE0, with the search for lower states, in our DFT code, 5 runs (101 atoms): 46 to 65 s each on one H100.", "relaxations of the film with the guest taken out, in r²SCAN at the searches' cutoff, in our DFT code, 2 runs (100 atoms): 995 to 1,420 s each on 4 vCPUs (AMD EPYC 9755).", "bands that could complete a lower chain, in r²SCAN at the searches' cutoff, in our DFT code (101 atoms): 140 s on one H100."]}